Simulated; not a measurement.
{"formula": "Pd7CuAg4", "space_group": "P-3m1", "property": "plasma frequency and Fermi velocity", "method": {"name": "r²SCAN", "program": "The DFT code and BoltzTraP2 26.3.1", "known_error": "In our tests on 28 metals, its plasma frequencies missed the measured ones by 13% in the median and were mostly too high, most of all in the magnets Fe and FeSn, at 1.7 and 2.6 times the measured."}, "notes": ["BoltzTraP2 interpolated the bands from 843 irreducible k-points. The sums over the Fermi surface are at 300 K, without spin–orbit coupling. The plasma frequency is Drude's, unscreened. All electrons are taken to have one mean free path λ, which isn't calculated. Correlations that make electrons heavier are left out."], "values": {"plasma_frequency_eV": 5.86, "rms_fermi_velocity_1e5_m_per_s": 5.39, "resistivity_times_mean_free_path_1e-16_ohm_m2": 9.1, "lowest_plasma_frequency_eV": 4.56, "highest_plasma_frequency_eV": 6.41, "resistivity_times_mean_free_path_along_best_axis_1e-16_ohm_m2": 7.11, "resistivity_times_mean_free_path_along_worst_axis_1e-16_ohm_m2": 20.5}, "structure": {"cell": {"a": 2.793, "c": 27.27}, "sites": [["Pd", "1a", 0, 0, 0], ["Pd", "2c", 0, 0, 0.254], ["Pd", "2d", "1/3", "2/3", 0.1707], ["Pd", "2d", "1/3", "2/3", 0.4252], ["Cu", "1b", 0, 0, 0.5], ["Ag", "2d", "1/3", "2/3", 0.6608], ["Ag", "2d", "1/3", "2/3", 0.9145]], "relaxed_in": "r²SCAN", "starting_structure": "a calculated one from the Alexandria database"}, "ground_state": {"method": "r²SCAN", "program": "dft", "energy_above_hull_meV_per_atom": 18, "magnetic_order": "none"}, "notes_on_the_results": {"notes": ["The plasma frequency is 6.41 eV in the ab plane and 4.56 along c, with a root mean square of 5.86. On their own k-mesh, these sums have 0.69 states per eV and atom at the Fermi level.", "The resistivity times λ is 7.11 × 10⁻¹⁶ Ω m² in the ab plane and 20.5 along c, with a harmonic mean of 9.10."]}, "run_times": {"this_property": ["r²SCAN single point with band energies, 8 runs (12 atoms, 392 k-points): from 14 s (bands at 61 k-points) to 34 s (bands at 320 k-points) on 16 vCPUs, summing to 3.1 min.", "BoltzTraP2, band interpolation and Boltzmann transport, 4 runs (12 atoms, 21 bands): from 10 s (61 irreducible k-points) to 21 s (843 irreducible k-points) on 4 vCPUs (AMD EPYC), summing to 62 s.", "Together these used 55 vCPU-minutes."]}}